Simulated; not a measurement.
{"formula": "La7Al", "space_group": "Fm-3m", "property": "Bader charges", "method": {"name": "r²SCAN, with Bader's analysis of the density", "program": "our DFT code", "known_error": "In our tests on over 100 crystals, our DFT code's and VASP's mean charges of an element differed by 0.01 e in the median, and by about 0.3 e at most, in perchlorates, where our DFT code's match a calculation with all the electrons."}, "notes": ["Sites are numbered by element in the order of the structure's list, and are given only where an element's atoms differ by 0.05 e or more.", "A Bader charge is not an oxidation state: in a salt it's usually smaller, and in an alloy it also counts how the atoms share the space.", "Our own script averages the atoms' charges, and gives any maximum of the density on a bond between two like atoms of a non-metal or metalloid to those atoms.", "Electrons between the atoms, as in an electride, count as an atom's unless the density has a maximum there."], "structure": {"cell": {"a": 10.198}, "sites": [["La", "4a", 0, 0, 0], ["La", "24d", 0, 0.25, 0.25], ["Al", "4b", 0.5, 0.5, 0.5]], "relaxed_in": "r²SCAN", "starting_structure": "a calculated one from the Alexandria database"}, "values": {"mean_charges_e": {"La": 0.21, "Al": -1.47}, "charges_of_unlike_sites_e": {"La1": -0.16, "La2": 0.27}, "mean_basin_volumes_Å3": {"La": 32.4, "Al": 38.2}}, "ground_state": {"method": "r²SCAN", "program": "our DFT code", "energy_above_hull_meV_per_atom": 74, "magnetic_order": "none"}, "run_times": {"this_property": ["Our DFT code, r²SCAN single point with Bader charges (8 atoms, 7×7×7 k-mesh): 9 s on 4 vCPUs (AMD EPYC)."]}}